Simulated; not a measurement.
{"formula": "YPdAuZn", "space_group": "R3m", "property": "optical response and colour of a metal", "method": {"name": "r²SCAN", "program": "dft", "known_error": "In our tests on 21 metals, its reflectance near 633 nm missed the measured one by 4 percentage points in the median, but by 19 to 28 in copper, TiN and AuAl₂, and in an earlier test by 38 in VN."}, "notes": ["The spectrum is that of independent particles, without local fields or spin–orbit coupling. The free electrons' damping isn't calculated, but taken as 0.1 eV. The transitions between bands are smeared by 0.1 eV, and their lifetimes, which would smooth peaks and dips, are left out.", "A reflectance is a flat surface's at normal incidence, and the colour is that of its mirror reflection in daylight. They and ε are means over polarisations. The film is free-standing and has that mean ε, and the sunlight is AM1.5G. The sphere is far smaller than the wavelength, and a value for a range is a mean over photon energy. The dip is the lowest clear local minimum from 390 to 750 nm, and its place is only rough.", "r²SCAN puts the filled d bands of Au too high, so any transitions from them begin too low, in a true metal by some tenths of an eV.", "The lowest plasmon is taken as the first energy at which ε₁ rises through zero with an ε₂ under 2, or under 5 if that zero is sharp. The strongest peak of energy loss can lie far higher. Over 8 eV ε₁ often grazes zero, so the plasmon can be many eV wide, and another zero could have counted. Its energy hasn't been tested against measurement."], "structure": {"cell": {"a": 4.444, "c": 13.562}, "sites": [["Y", "3a", 0, 0, 0], ["Pd", "3a", 0, 0, 0.2161], ["Au", "3a", 0, 0, 0.7814], ["Zn", "3a", 0, 0, 0.5134]], "relaxed_in": "r²SCAN", "starting_structure": "a calculated one from the Alexandria database"}, "values": {"unscreened_plasma_energy_of_free_electrons_eV": 5.94, "least_unscreened_plasma_energy_over_polarisations_eV": 4.17, "polarisation_of_plasmon_and_onset": "across c", "lowest_plasmon_eV": 12.12, "interband_onset_eV": null, "reflectance_percent": {"450 nm": 44, "550 nm": 62, "633 nm": 69, "650 nm": 70}, "permittivity_at_633_nm": {"ε1": -7.8, "ε2": 10}, "dip_in_reflectance": {"wavelength_nm": 400, "reflectance_percent": 40}, "interband_ε2": {"0.5 eV": 65, "0.75 eV": 38, "1 eV": 26, "1.25 eV": 19, "1.5 eV": 13, "2 eV": 9.6, "3 eV": 8.0, "5 eV": 4.9}, "plasmonic_quality_−ε1/ε2_at_633_nm": 0.76, "colour_CIELAB": {"L*": 83, "a*": 1, "b*": 18, "C*": 18}, "sunlight_absorbed_by_an_opaque_piece_percent": 32, "daylight_through_a_10_nm_film_percent": 41, "width_of_hyperbolic_range_eV": 0.0, "absorption_of_a_small_sphere_in_water_um2_per_um3": {"400 to 700 nm": 28, "700 to 1350 nm": 4.2}, "mean_interband_ε2_from_800_to_2500_nm": 29}, "ground_state": {"method": "r²SCAN", "program": "dft", "energy_above_hull_meV_per_atom": 70, "magnetic_order": "none"}, "notes_on_the_results": {"notes": ["The free electrons' plasma energy is 5.94 eV (6.7 across c and 4.2 along c). The plasmon is given for light polarised across c, where the crystal conducts best. That polarisation's ε₁ first rises through zero at 5.05 eV, but with an ε₂ of 5.1 that is too damped to count as a plasmon. The lowest zero that is sharp, or has little loss, is the plasmon at 12.12 eV.", "Up to 8 eV, the mean ε₂ of the transitions between bands has a local peak of 6.7 at 5.6 eV. For light polarised across c, the ε₂ of the transitions between bands is already over 1 at 0.3 eV, the lowest energy that is looked at, so no onset is given. A clear window, in which it stays under 1 just above the plasmon, is looked for only where the plasmon lies under 5 eV.", "At 633 nm, by axis, ε is −12 + 6.3i across c and 0.39 + 18i along c. Depending on the polarisation, it reflects 78% across c and 52% along c, a contrast of 26 points.", "Between 0.5 and 5 eV, a small sphere of it in water absorbs with its most prominent peak at 4.92 eV, where its cross-section for each volume is 77 μm² per μm³ and ε is −0.87 + 4.6i for the polarisation that absorbs most. The sphere's plasmon needs ε₁ near −3.5 and a small ε₂.", "From 5.53 eV to 6.17 eV, ε₁ is negative for one polarisation and positive for another, and that is the widest of several such stretches. But to count as hyperbolic it has to be larger in size than ε₂ in both, and no such range is 0.05 eV wide. Within that stretch it comes nearest at 5.80 eV, where ε is −1.8 + 6.3i across c and 0.74 + 5.7i along c."]}, "run_times": {"this_property": ["r²SCAN single point with independent-particle optics (4 atoms, 800 k-points, 65 bands, k·p interpolation between the k-points): 55 s on 4 vCPUs (AMD EPYC)."]}}